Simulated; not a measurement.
{"formula": "C22H18O8", "space_group": "P-1", "property": "relaxed structure and formation energy", "method": {"name": "r²SCAN+rVV10", "program": "dft", "known_error": "On molecular and organic crystals with hydrogen in our tests, none with a Hubbard U, it put 14 formation energies 0.1 eV per atom below their measured enthalpies, and made volumes 5% too small, on average. Its competing phases and elements may have used any of our builds. Put on one zero, their energies agreed within 0.13 meV per atom in nine of ten, but about one magnetic run in fifty ended in another state."}, "notes": ["The hull is built from a list of measured and predicted phases of these elements, in the same method. Most of those were relaxed by a learned potential and then loosely by DFT, which in a few left the potential's cell as it was.", "The formation energy leaves out zero-point energy, which matters with so much hydrogen.", "The cohesive energy is relative to free atoms, and not to free molecules.", "An organic compound can lie far above the hull and still keep, since its bonds change only over high barriers.", "The groups are judged by their atoms' distances, and leave out bonds to metals.", "A label such as C1 counts that element's sites, in the structure's order.", "The formation energy is relative to graphite, H₂ molecules and O₂ molecules.", "Our list of phases has no other structure of this formula, so none was compared.", "In a crystal of molecules, the gap in r²SCAN+rVV10 was typically 35 to 45% narrower than by G₀W₀ in our tests."], "structure": {"cell": {"a": 5.526, "b": 7.95, "c": 10.708, "alpha": 102.25, "beta": 104.45, "gamma": 96.95}, "sites": [["C", "2i", 0.0092, 0.147, 0.4499], ["C", "2i", 0.0589, 0.3305, 0.0923], ["C", "2i", 0.1051, 0.2106, 0.8752], ["C", "2i", 0.1103, 0.8612, 0.4508], ["C", "2i", 0.1185, 0.0092, 0.3995], ["C", "2i", 0.1322, 0.8991, 0.1594], ["C", "2i", 0.1788, 0.7766, 0.9423], ["C", "2i", 0.201, 0.3233, 1.0015], ["C", "2i", 0.2335, 0.7114, 0.4075], ["C", "2i", 0.2359, 0.0271, 0.2899], ["C", "2i", 0.2726, 0.8922, 0.067], ["H", "2i", 0.0155, 0.2622, 0.411], ["H", "2i", 0.1318, 0.4195, 0.1904], ["H", "2i", 0.2174, 0.2049, 0.805], ["H", "2i", 0.1864, 0.4908, 0.64], ["H", "2i", 0.2897, 0.7677, 0.8715], ["H", "2i", 0.3871, 0.4051, 0.0304], ["H", "2i", 0.449, 0.6158, 0.6781], ["H", "2i", 0.4563, 0.9773, 0.0962], ["H", "2i", 0.5112, 0.6424, 0.3433], ["O", "2i", 0.1535, 0.5624, 0.4121], ["O", "2i", 0.3643, 0.5108, 0.6934], ["O", "2i", 0.4057, 0.1524, 0.3095], ["O", "2i", 0.4311, 0.7521, 0.3663]], "relaxed_in": "r²SCAN+rVV10", "before_relaxation": {"source": "a measured one from the Crystallography Open Database", "space_group": "P-1", "cell": {"a": 5.722, "b": 8.063, "c": 10.963, "alpha": 102.74, "beta": 101.59, "gamma": 97.49}, "sites": [["C", "2i", 0.0138, 0.1452, 0.4523], ["C", "2i", 0.0549, 0.3219, 0.0782], ["C", "2i", 0.0962, 0.2005, 0.8652], ["C", "2i", 0.1052, 0.8605, 0.4499], ["C", "2i", 0.118, 0.009, 0.4016], ["C", "2i", 0.1318, 0.8999, 0.1649], ["C", "2i", 0.1749, 0.7767, 0.9517], ["C", "2i", 0.1902, 0.3127, 0.9862], ["C", "2i", 0.2203, 0.7102, 0.4033], ["C", "2i", 0.2367, 0.026, 0.2917], ["C", "2i", 0.2648, 0.8895, 0.0711], ["H", "2i", 0.0236, 0.2428, 0.4202], ["H", "2i", 0.1188, 0.3945, 0.1602], ["H", "2i", 0.188, 0.193, 0.8038], ["H", "2i", 0.225, 0.495, 0.658], ["H", "2i", 0.2686, 0.7668, 0.8911], ["H", "2i", 0.3431, 0.3814, 0.0054], ["H", "2i", 0.405, 0.61, 0.676], ["H", "2i", 0.4163, 0.9598, 0.0895], ["H", "2i", 0.498, 0.656, 0.345], ["O", "2i", 0.1337, 0.5645, 0.4018], ["O", "2i", 0.3788, 0.5129, 0.6929], ["O", "2i", 0.4022, 0.1456, 0.308], ["O", "2i", 0.4184, 0.7528, 0.3671]]}}, "values": {"formation_energy_eV_per_atom": -0.355, "energy_above_hull_meV_per_atom": 192, "cohesive_energy_eV_per_atom": 5.24, "band_gap_eV": 2.88, "gap_is_direct": true, "least_direct_gap_eV": 2.88, "density_g_per_cm3": 1.56, "volume_Å3_per_atom": 9.12, "magnetic_order": "none", "covalent_groups_of_non_metals_per_formula_unit": {"C22H14O6": 1, "H2O": 2}, "dimensions_of_bonding": 0, "is_polar": false, "nearest_neighbours_Å": {"H–O": 0.97, "C–H": 1.08, "C–O": 1.23, "C–C": 1.38}, "neighbours": {"C1, C2, C3, C7, C8 and C11": "1 H at 1.08 Å and 2 C at 1.38 to 1.40 Å (C–C–C 120 to 121°)", "C4, C5 and C6": "3 C at 1.39 to 1.50 Å", "C9": "2 O at 1.23 and 1.31 Å (124° apart) and 1 C at 1.49 Å", "C10": "1 O at 1.23 Å and 2 C at 1.47 and 1.50 Å", "H1, H2, H3, H5, H6 and H8": "1 C at 1.08 Å", "H4 and H7": "1 O at 0.97 to 0.98 Å, facing 1 O at 1.79 to 1.88 Å (O–H···O 162 to 165°)", "H9": "1 O at 1.04 Å, facing 1 O at 1.50 Å (O–H···O 177°)", "O1 and O3": "1 C at 1.23 Å", "O2": "2 H at 0.97 and 0.98 Å (106° apart)", "O4": "1 H at 1.04 Å and 1 C at 1.31 Å"}, "lowest_mixture_of_other_formulas": [{"formula": "H2O", "space_group": "R-3", "share_of_atoms": 0.5, "formation_energy_eV_per_atom": -1.067, "structure_is_from": "the Materials Project"}, {"formula": "C", "share_of_atoms": 0.448}, {"formula": "CH4", "space_group": "I-43m", "share_of_atoms": 0.052, "formation_energy_eV_per_atom": -0.258, "structure_is_from": "the Materials Project"}], "energy_above_that_mixture_meV_per_atom": 192}, "measured": ["Measured at 298 K: a = 5.722 Å, b = 8.063 Å, c = 10.963 Å, α = 102.74°, β = 101.59° and γ = 97.49° (Acta Crystallographica E, 2007; COD 2215161). The relaxed volume is 7.9% smaller. In the measured cell, the relaxed fractional coordinates put every atom but H within 0.17 Å of its measured place, and every H within 0.34 Å. A measured place of H is often rough, above all where it was found with X-rays, which hardly see H and put it too near the atom that it is bonded to.", "Measured: volume 9.90 Å³/atom (298 K, diffraction)."], "notes_on_the_results": {"notes": ["DFT reaches this structure both by itself and after a learned potential has taken the relaxation's first steps. No distortion of lower symmetry was looked for, except any that an order of spins or orbitals brings, so the crystal may be unstable against one.", "Its volume ends 8% smaller than in the measured structure from which it began. The calculation leaves out thermal and zero-point expansion.", "The strongest bonds, judged by their lengths, form separate C₂₂H₁₄O₆ and H₂O groups, and the shortest contact between those is H–O at 1.50 Å. Between atoms other than H it is O–O at 2.53 Å.", "No moments survive from a start with parallel spins.", "The band gap is direct, at the zone-boundary point k = (0.5, 0, 0). Here k is in the reciprocal axes of the conventional cell."]}, "run_times": {"relaxation_and_ground_state": ["The learned potential PET-MAD, first guess at the structure, which DFT may not use (48 atoms): 41 s on 4 vCPUs (AMD EPYC).", "r²SCAN+rVV10 single point, 2 runs (48 atoms, 24 k-points, spin-polarised): 10 to 11 s each on 16 vCPUs (AMD EPYC).", "r²SCAN+rVV10 relaxation, 5 runs (48 atoms): from 8 s (16 k-points, 2 steps) to 25 s (16 k-points, 11 steps) on 16 vCPUs (AMD EPYC), summing to 82 s.", "r²SCAN+rVV10 single point with band energies, 3 runs (48 atoms, 24 k-points): from 12 s (bands at 47 k-points) to 18 s (bands at 114 k-points) on 16 vCPUs (AMD EPYC), summing to 45 s.", "Together these used 42 vCPU-minutes."]}}